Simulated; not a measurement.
{"formula": "Cd(SH)Br", "space_group": "P6_3mc", "property": "spin–orbit splittings at the band edges", "method": {"name": "r²SCAN with spin–orbit coupling", "program": "dft", "known_error": "In our tests on 11 semiconductors with no atom heavier than tellurium, r²SCAN's split-off energies were typically 5% under the measured ones (in Carrier and Wei, arXiv:cond-mat/0403409), while its gaps are usually too narrow, and its spin splittings have had only one test against measurement (Sakano et al., arXiv:1205.3005)."}, "notes": ["The bands, and so the gap, were made self-consistent with spin–orbit coupling, with no atom moved.", "Coordinates of k are in the reciprocal axes of the conventional cell.", "The remaining notes are on the crystal's structure and ground state.", "The gap in r²SCAN+rVV10 is typically 20 to 30% too narrow, by our tests."], "values": {"r²SCAN_gap_without_the_coupling_eV": 3.07, "r²SCAN_gap_with_the_coupling_eV": 3.05, "valence_top_at": "near k = (0.22, 0, 0)", "conduction_bottom_at": "Γ", "valence_spin_splitting_meV": 13, "conduction_spin_splitting_meV": 0, "conduction_spin_splitting_coefficient_α_eV_Å": 0.12}, "structure": {"cell": {"a": 4.088, "c": 11.931}, "sites": [["Cd", "2b", "1/3", "2/3", 0], ["H", "2a", 0, 0, 0.2049], ["S", "2a", 0, 0, 0.092], ["Br", "2b", "1/3", "2/3", 0.3576]], "relaxed_in": "r²SCAN+rVV10", "starting_structure": "a calculated one, made by putting other elements into a structure from the Materials Project or the Crystallography Open Database and relaxing it with the learned potential PET-OMat"}, "ground_state": {"method": "r²SCAN+rVV10", "program": "dft", "energy_above_hull_meV_per_atom": 13, "magnetic_order": "none"}, "notes_on_the_results": {"notes": ["Without the coupling, neither edge is a threefold level that lies clear of the other bands, so no split-off energy is given.", "Spins at the valence edge: the band's two branches lie 13 meV apart. The edge is a valley away from the k-points at which time reversal makes them meet, so it has no linear coefficient.", "Spins at the conduction edge: the band's two branches lie within 1 meV of each other. Near Γ they part by 2αk, with a linear coefficient α of 0.12 eV Å across [0 0 1] and next to nothing along it. The spins circle round the point at right angles to k, in Rashba's pattern. Their component along any one axis makes up at most 50% of their squared length, with each direction of k weighted by its splitting squared. Rashba's pattern makes up 100% of the spins' squared length, with the same weights."]}, "run_times": {"this_property": ["r²SCAN single point, 2 runs (8 atoms): 7 s (72 k-points) and 15 s (324 k-points) on 4 vCPUs (Intel Xeon).", "r²SCAN single point with band energies, 2 runs (8 atoms, 72 k-points): 6 s (bands at 49 k-points) and 10 s (bands at 13 k-points) on 4 vCPUs (Intel Xeon).", "r²SCAN+SOC single point with band energies (8 atoms, 72 k-points, with a search for the band edges over many further k-points): 20 s on 16 vCPUs (Intel Xeon).", "Together these used 7.9 vCPU-minutes."]}}